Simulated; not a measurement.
{"property": "how strain changes a hop's barrier", "host": "zinc-blende BN", "formula": "BN", "defect": "an interstitial Br", "symbol": "Br_i", "method": "Plane-wave PAW DFT, in a supercell of 256 sites with one k-point away from Γ, Gaussian smearing of 0.01 eV and no symmetry, at 0 K and without vibrations, dispersion or spin–orbit coupling. The starts are the lowest form and the highest saddle of the lowest path for long-range travel that a search with elastic bands had found in r²SCAN, without strain and with an older build. r²SCAN relaxed the atoms to 0.005 eV/Å without strain, and to 0.01 at each strain of the series. The saddle, to twice those forces, came from a minimum-mode search that tested its curvature and order once but not its ends, and was mostly followed by relaxations across that mode and our own Newton steps along it. HSE06 and PBEsol each moved the atoms again, without strain. Each method has its own lattice and elastic constants, and its cutoff's middle is 570 eV in r²SCAN, 510 eV in HSE06 and 510 eV in PBEsol. Each relaxed cell was searched for lower electronic states. A strained one starts from the unstrained structure and magnetic order, so another form may come lower under strain. Dipoles come from the stress less the perfect supercell's, averaged over the defect's own symmetry. Charged formation energies have Kumagai and Oba's correction, with r²SCAN's static permittivity and its slope in the strain. Their dipoles take the band edge's own slope, in place of the program's estimated offset. A barrier is a plain difference of energies.", "known_error": "This kind missed its check against measurements. The main methods missed five measured migration volumes, all small, by 93% of their mean size on average. Only one was in a host with a gap, germanium, where r²SCAN has the right sign but over twice the size. No saddle's anisotropy was checked. A migration volume can depend on the supercell's size, mostly in oxides and Ge. In r²SCAN a larger supercell changed 13 of 77 migration volumes by over 10% and 0.5 Å³, with a median of 19% among those. Ten of them were among the 32 in oxides, and two among the five in Ge.", "definitions": "Strain and stress are positive in tension. The conventional cell's a lies along x and its b in the plane of x and y, and tensors are listed as xx, yy, zz, yz, xz and xy. The elastic dipole is minus the formation energy's slope in the strain, with the atoms' chemical potentials fixed. The relaxation volume is that energy's slope in the pressure, where 1 Å³ is 6.24 meV/GPa. It's the crystal's change of volume at a fixed number of sites. An atom's listed neighbours are only its nearest, and may leave out bonds that are over about a tenth longer. A charged defect's values depend on where its electrons go, and have the Fermi level tied to the valence band's top unless they name the conduction band. Where a strain splits either edge, dipoles and slopes take its mean. The barrier is the saddle's energy over the lowest form's, which needn't lie beside it, and leaves out the defect's formation. The migration dipole is the saddle's less the mean over the lowest form's orientations, and a positive migration volume means that pressure raises the barrier. Under biaxial strain the crystal is a film on the named plane with a free face, and under uniaxial stress a bar along the named direction with free sides, both by linear elasticity. Slopes are for the printed orientation under each equivalent plane or direction. The series takes at each sign the one that lowers the energy most, as if the defect could turn, and does so for the form and the saddle separately, so it gives the easiest copy of this hop, which needn't be enough for long-range travel. The barrier's slopes hold only while a strain splits the lowest form's orientations by less than kT.", "notes": ["In its lowest form the added Br has taken a site of N, and the lattice nearby has made room for the N that it ousted.", "Another saddle on the path lay within 0.15 eV of this one, and could become the highest under strain.", "Another form lay within 0.15 eV of the lowest, and could fall below it under strain.", "Another path's top lay within 0.15 eV of this saddle, and could come lower under strain.", "This charge needn't be the stable one at a given Fermi level.", "At a biaxial strain of -2% in r²SCAN, the lowest form may have changed its form, as an atom moved 0.40 Å.", "At a biaxial strain of -1% in r²SCAN, the lowest form may have changed its form, as an atom moved 0.34 Å.", "At a uniaxial strain of -1% in r²SCAN, the lowest form may have changed its form, as an atom moved 0.30 Å and its energy is 22 meV higher than the stresses account for."], "host_crystal": {"space_group": "F-43m", "a_b_c_Å": {"r²SCAN": [3.61, 3.61, 3.61], "HSE06": [3.596, 3.596, 3.596], "PBEsol": [3.606, 3.606, 3.606]}, "volume_per_atom_Å3": {"r²SCAN": 5.88, "HSE06": 5.81, "PBEsol": 5.86}, "bulk_modulus_GPa": {"r²SCAN": 390, "HSE06": 404, "PBEsol": 386}, "elastic_constants_in_r²SCAN_GPa": {"C11": 823, "C12": 174, "C44": 467}, "band_gap_eV": {"r²SCAN": 5.0, "HSE06": 5.8, "PBEsol": 4.29}, "gap_under_pressure_meV_per_GPa": {"r²SCAN": 3.3, "HSE06": 3.3, "PBEsol": 2.7}}, "lowest_form": {"charge": -1, "net_spin_μB": 0, "structure_in_r²SCAN": {"point_group_within_0.04_Å": "1", "in_words": "One Br has 3 B at 1.90 to 1.93 Å and 1 N at 2.25 Å, and lies 0.21 Å from a site of N, which in the perfect crystal has 4 neighbours at a mean 1.56 Å. One B lies between the sites, with 2 N at 1.35 to 1.36 Å and 1 B at 1.53 Å. One N has 3 B at 1.36 to 1.44 Å, and lies 0.54 Å from a site of N, which in the perfect crystal has 4 neighbours at a mean 1.56 Å. A site of B, which in the perfect crystal has 4 neighbours at a mean 1.56 Å, is empty, with 1 Br at 1.36 Å and 3 N at 1.74 to 1.80 Å from its middle. In all, the count of empty sites is 1, and that of guests and atoms off their own sites 5. The host's other largest moves are B by 0.35 Å, N by 0.32 Å and B by 0.30 Å.", "nearest_atoms_Å": ["N 0.88 -0.30 1.28", "N 0.95 -0.68 0.03", "Br -0.67 1.27 0.66", "B 0.04 -0.53 -0.95", "N -1.29 -0.25 -0.89", "B 2.02 -1.47 -0.37", "B -1.84 0.52 -1.95", "B -1.84 -1.30 -0.08", "B 0.36 -1.47 -2.12", "N 1.10 1.47 -1.20", "B 0.23 2.44 1.84", "B -1.86 2.44 -0.28", "B -1.88 0.33 1.85", "N 1.16 -2.44 -1.21"]}, "elastic_dipole_eV": {"r²SCAN": [72.2, 59.2, 79.9, 7.5, -20.9, -10.7], "HSE06": [72.2, 58.5, 80.7, 7.3, -20.9, -11.3], "PBEsol": [66.2, 46.6, 79.2, 6.8, -21.2, -14.3]}, "relaxation_volume_Å3": {"r²SCAN": 28.9, "HSE06": 27.9, "PBEsol": 26.5}, "relaxation_volume_with_the_Fermi_level_at_the_conduction_band_Å3": {"r²SCAN": 28.4, "HSE06": 27.4, "PBEsol": 26.1}}, "saddle": {"charge": -1, "net_spin_μB": 0, "structure_in_r²SCAN": {"point_group_within_0.04_Å": "1", "in_words": "One Br lies between the sites, with 2 B at 1.76 to 1.78 Å, 1 N at 1.96 Å and 1 B at 2.22 Å. One N lies between the sites, with 3 B at 1.42 to 1.54 Å and 1 Br at 1.96 Å. A site of N, which in the perfect crystal has 4 neighbours at a mean 1.56 Å, is empty, with 2 B at 1.81 to 1.82 Å and 2 B at 2.05 to 2.06 Å from its middle. The host's other largest moves are B by 0.50 Å, B by 0.49 Å, N by 0.30 Å and B by 0.30 Å.", "nearest_atoms_Å": ["N 0.20 0.13 -1.03", "Br -0.15 -0.02 0.88", "B 0.96 -1.07 -1.01", "B -1.00 0.90 -1.02", "B 0.76 0.68 -2.36", "B -1.24 -1.35 1.28", "B 1.18 1.09 1.27", "N 2.02 -0.21 -1.77", "B -0.91 0.73 2.83"]}, "Bader_charges_and_volumes_in_r²SCAN": "Br -0.65 e and 13.0 Å³; N -2.18 e and 8.4 Å³", "elastic_dipole_eV": {"r²SCAN": [66.1, 66.6, 60.9, -3.4, -1.7, 12.7], "HSE06": [65.6, 66.2, 61.7, -3.7, -1.9, 12.0], "PBEsol": [62.0, 62.2, 57.8, -3.1, -2.4, 11.2]}, "relaxation_volume_Å3": {"r²SCAN": 26.5, "HSE06": 25.6, "PBEsol": 25.2}, "relaxation_volume_with_the_Fermi_level_at_the_conduction_band_Å3": {"r²SCAN": 26.0, "HSE06": 25.0, "PBEsol": 24.7}}, "hop": {"largest_moves_between_its_ends": "N by (0.5, 0.5, -0.8) Å", "barrier_eV": {"r²SCAN": 4.23, "HSE06": 4.18, "PBEsol": 3.66}, "migration_dipole_eV": {"r²SCAN": [-4.3, -3.8, -9.5, -3.4, -1.7, 12.7], "HSE06": [-4.8, -4.2, -8.8, -3.7, -1.9, 12.0], "PBEsol": [-2.0, -1.7, -6.1, -3.1, -2.4, 11.2]}, "migration_volume_Å3": {"r²SCAN": -2.4, "HSE06": -2.3, "PBEsol": -1.4}, "slopes_of_the_barrier": {"meV_per_%_of_biaxial_strain": {"(0 0 1)": {"r²SCAN": 40, "HSE06": 51, "PBEsol": 9}, "(0 1 0)": {"r²SCAN": 122, "HSE06": 117, "PBEsol": 73}, "(1 0 0)": {"r²SCAN": 114, "HSE06": 109, "PBEsol": 69}}, "meV_per_%_of_strain_under_uniaxial_stress": {"[1 1 0]": {"r²SCAN": -105, "HSE06": -93, "PBEsol": -106}, "[1 -1 0]": {"r²SCAN": 146, "HSE06": 145, "PBEsol": 115}, "[1 0 -1]": {"r²SCAN": 44, "HSE06": 40, "PBEsol": 14}, "[0 1 1]": {"r²SCAN": 91, "HSE06": 92, "PBEsol": 66}, "[0 1 -1]": {"r²SCAN": 24, "HSE06": 18, "PBEsol": 4}, "[1 0 1]": {"r²SCAN": 79, "HSE06": 78, "PBEsol": 60}}}, "classical_rates_with_an_assumed_prefactor_of_1e13_per_s": {"at_400_°C": {"log10_of_hops_per_s": {"r²SCAN": -18.7, "HSE06": -18.3, "PBEsol": -14.4}, "factor_at_1_GPa_of_pressure": {"r²SCAN": 1.3, "HSE06": 1.3, "PBEsol": 1.2}, "range_of_the_methods_in_decades": 4.3}}}, "agreement_of_the_methods": "Each of the defect's volumes and slopes has 3 methods. Of the 14 that aren't close to zero, they agree on every sign, and their range is a median 26% of the largest size.", "series_in_r²SCAN": {"hydrostatic_pressure": {"volume_change_%": [-1.5, 0.0, 1.5], "pressure_GPa": [6.04, 0.0, -5.69], "lowest_form": {"mean_distance_from_Br_to_its_3_nearest_B_Å": [1.904, 1.914, 1.923]}, "saddle": {"mean_distance_from_Br_to_its_2_nearest_B_Å": [1.765, 1.772, 1.779]}, "barrier_eV": [4.141, 4.231, 4.316]}, "biaxial_strain_on_(0 0 1)_unless_another_is_named": {"strain_%": [-2.0, -1.0, 0.0, 1.0, 2.0], "stress_GPa": [-19.91, -9.59, 0.0, 8.9, 17.17], "volume_change_per_unit_strain": 1.58, "lowest_form": {"plane": ["(0 0 1)", "(0 0 1)", null, "(0 1 0)", "(0 1 0)"], "mean_distance_from_Br_to_its_3_nearest_B_Å": [1.891, 1.9, 1.914, 1.923, 1.931]}, "saddle": {"plane": ["(0 1 0)", "(0 1 0)", null, "(0 0 1)", "(0 0 1)"], "mean_distance_from_Br_to_its_2_nearest_B_Å": [1.761, 1.766, 1.772, 1.783, 1.796]}, "barrier_eV": [4.505, 4.311, 4.231, 4.43, 4.631]}, "uniaxial_stress_along_[1 1 0]_unless_another_is_named": {"strain_%": [-1.0, 0.0, 1.0], "stress_GPa": [-9.6, 0.0, 8.99], "volume_change_per_unit_strain": 0.79, "lowest_form": {"direction": ["[1 1 0]", null, "[1 0 -1]"], "mean_distance_from_Br_to_its_3_nearest_B_Å": [1.903, 1.914, 1.916]}, "saddle": {"direction": ["[1 -1 0]", null, "[1 1 0]"], "mean_distance_from_Br_to_its_2_nearest_B_Å": [1.769, 1.772, 1.78]}, "barrier_eV": [4.287, 4.231, 4.428]}}, "run_times": ["r²SCAN relaxation and search for lower states of the perfect supercell, in the DFT code (256 atoms): 100 s on 8 vCPUs (AMD EPYC).", "r²SCAN relaxation and search for lower states, in the DFT code (257 atoms): 175 s on 8 vCPUs (AMD EPYC 9755).", "r²SCAN relaxations and searches for lower states under strain of the perfect supercell, in the DFT code, 6 runs (256 atoms): 153 to 380 s each on 8 vCPUs (AMD EPYC).", "r²SCAN relaxations and searches for lower states under strain, in the DFT code (257 atoms): 1,614 s on 8 vCPUs (AMD EPYC 9755).", "r²SCAN saddle search and search for lower states, in the DFT code (257 atoms): 808 s on 8 vCPUs (AMD EPYC 9755).", "r²SCAN saddle searches and searches for lower states under strain, in the DFT code (257 atoms): 4,194 s on 8 vCPUs (AMD EPYC 9755).", "HSE06 relaxation and search for lower states of the perfect supercell, in the DFT code (256 atoms): 29 s on one H200.", "HSE06 relaxation and search for lower states, in the DFT code (257 atoms): 30 s on one H100.", "HSE06 saddle search and search for lower states, in the DFT code (257 atoms): 36 s on one H100.", "PBEsol relaxation and search for lower states of the perfect supercell, in the DFT code (256 atoms): 63 s on 8 vCPUs (AMD EPYC).", "PBEsol relaxation and search for lower states, in the DFT code (257 atoms): 178 s on 8 vCPUs (AMD EPYC 9755).", "PBEsol saddle search and search for lower states, in the DFT code (257 atoms): 679 s on 8 vCPUs (AMD EPYC 9755)."]}